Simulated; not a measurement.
{"formula": "AcMg4In2", "space_group": "R-3m", "property": "plasma frequency and Fermi velocity", "method": {"name": "r²SCAN", "program": "The DFT code and BoltzTraP2 26.3.1", "known_error": "In our tests on 28 metals, its plasma frequencies missed the measured ones by 13% in the median and were mostly too high, most of all in the magnets Fe and FeSn, at 1.7 and 2.6 times the measured."}, "notes": ["BoltzTraP2 interpolated the bands from 132 irreducible k-points. The sums over the Fermi surface are at 300 K, without spin–orbit coupling. The plasma frequency is Drude's, unscreened. All electrons are taken to have one mean free path λ, which isn't calculated. Correlations that make electrons heavier are left out."], "structure": {"cell": {"a": 4.922, "c": 26.426}, "sites": [["Ac", "3a", 0, 0, 0], ["Mg", "6c", 0, 0, 0.141], ["Mg", "6c", 0, 0, 0.4325], ["In", "6c", 0, 0, 0.2553]], "relaxed_in": "r²SCAN", "starting_structure": "a calculated one from the Open Quantum Materials Database"}, "values": {"plasma_frequency_eV": 4.05, "rms_fermi_velocity_1e5_m_per_s": 7.05, "resistivity_times_mean_free_path_1e-16_ohm_m2": 21.9, "lowest_plasma_frequency_eV": 3.57, "highest_plasma_frequency_eV": 4.26, "resistivity_times_mean_free_path_along_best_axis_1e-16_ohm_m2": 20.4, "resistivity_times_mean_free_path_along_worst_axis_1e-16_ohm_m2": 25.8}, "ground_state": {"method": "r²SCAN", "program": "dft", "energy_above_hull_meV_per_atom": 18, "magnetic_order": "none"}, "notes_on_the_results": {"notes": ["The plasma frequency is 4.26 eV in the ab plane and 3.57 along c, with a root mean square of 4.05. On their own k-mesh, these sums have 0.33 states per eV and atom at the Fermi level.", "The resistivity times λ is 20.4 × 10⁻¹⁶ Ω m² in the ab plane and 25.8 along c, with a harmonic mean of 21.9."]}, "run_times": {"this_property": ["r²SCAN single point with band energies, 2 runs (7 atoms, 256 k-points): 21 s (bands at 50 k-points) and 31 s (bands at 132 k-points) on 4 vCPUs (Intel Xeon).", "r²SCAN single point with band energies (7 atoms, 256 k-points, bands at 320 k-points): 19 s on 16 vCPUs (Intel Xeon).", "BoltzTraP2, band interpolation and Boltzmann transport, 2 runs (7 atoms): 6 s (6 bands, 50 irreducible k-points) and 6 s (5 bands, 132 irreducible k-points) on 4 vCPUs (Intel Xeon).", "Together these used 9.3 vCPU-minutes."]}}